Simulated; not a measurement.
{"formula": "SrSe2", "space_group": "I4/mcm", "property": "dielectric response", "method": {"name": "r²SCAN perturbation theory for the field, and r²SCAN+rVV10 finite displacements for the vibrations, at 0 K", "program": "dft", "known_error": "In our tests against measurements, in r²SCAN, electronic permittivities of main-group and closed-shell compounds were typically 4% too high (65 crystals), and static ones under 20 were 4% off (85, mostly measured at room temperature)."}, "notes": ["In our tests on crystals that have gaps under 1.5 eV and no Pb or Bi, the electronic permittivity was up to 40% off.", "The indices and the reflectance, at normal incidence, hold well below the gap and above the vibrations, and the polarisability is by Clausius and Mossotti's relation. A single permittivity is a mean over directions, and the single index and the reflectance follow from the mean electronic permittivity. The principal indices are listed lowest first, and the birefringence is their spread.", "Tensors have x along a and y in the plane of a and b, and a Born tensor is that of the atom at its site's listed position, with a row for each direction of the field.", "The listed frequencies are harmonic, at Γ and transverse, with each degenerate set given once. Stability away from Γ wasn't calculated."], "caution": "The crystal's structure or ground state is in some doubt; see the notes after the results.", "values": {"static_permittivity": 10.1, "electronic_permittivity": 6.16, "ionic_permittivity": 3.91, "refractive_index": 2.48, "principal_refractive_indices": [2.174, 2.622, 2.622], "birefringence": 0.448, "reflectance_below_the_gap": 0.181, "electronic_polarisability_Å3_per_formula_unit": 12.4, "static_permittivity_tensor": [[10.6, 0, 0], [0, 10.6, 0], [0, 0, 8.95]], "electronic_permittivity_tensor": [[6.88, 0, 0], [0, 6.88, 0], [0, 0, 4.73]], "born_charges_e": [{"site": "Sr", "mean": 2.53, "tensor": [[2.47, 0, 0], [0, 2.47, 0], [0, 0, 2.65]]}, {"site": "Se", "mean": -1.26, "tensor": [[-1.23, 0.66, 0], [0.66, -1.23, 0], [0, 0, -1.32]]}], "infrared_active_frequencies_cm-1": [99, 133, 144], "permittivity_that_each_adds": [0.4, 1.41, 2.1], "other_optical_frequencies_cm-1": [43, 73, 99, 149, 155, 155, 257, 269], "highest_polar_longitudinal_frequency_cm-1": 183}, "structure": {"cell": {"a": 6.425, "c": 7.945}, "sites": [["Sr", "4a", 0, 0, 0.25], ["Se", "8h", 0.1321, 0.6321, 0]], "relaxed_in": "r²SCAN+rVV10", "starting_structure": "a calculated one from the Alexandria database"}, "ground_state": {"method": "r²SCAN+rVV10", "program": "dft", "energy_above_hull_meV_per_atom": 6, "magnetic_order": "none"}, "notes_on_the_results": {"notes": ["Of the 3.91 that the ions add to the mean permittivity, 2.10 comes from the vibration at 144 cm⁻¹ (kinetic energy 56% Se and 44% Sr), 1.41 from that at 133 cm⁻¹ (64% Sr and 36% Se) and 0.40 from that at 99 cm⁻¹ (79% Se and 21% Sr). The polar vibrations' mean frequency, weighted by what each adds and taken over inverse squares, is 133 cm⁻¹.", "The lowest optical vibration's kinetic energy is 80% Se and 20% Sr, and the highest one's 100% Se.", "The structure's symmetry forbids piezoelectricity.", "The remaining notes are on the crystal's structure and ground state.", "Learned potentials relaxed some other structures of this formula and put them higher, and DFT didn't calculate them, so one may still be lower.", "At its size, the gap in r²SCAN+rVV10 is typically 20 to 40% too narrow, by our tests, and can be under half the real one."]}, "run_times": {"this_property": ["r²SCAN+rVV10 finite-difference Γ-point phonons with their ground state (6 atoms, 5×5×5 k-mesh): 13 s on 16 vCPUs (AMD EPYC).", "r²SCAN DFPT permittivity and Born charges with their ground state (6 atoms, 5×5×5 k-mesh, further k-points of its own for the field's response): 46 s on 4 vCPUs (Intel Xeon).", "Together these used 6.5 vCPU-minutes."]}}